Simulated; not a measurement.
{"formula": "YUF6", "space_group": "Fm-3m", "property": "refractive index and optical absorption", "method": {"name": "r²SCAN+U by independent particles, moved to HSE06's gap, without excitons, local fields, phonons or spin–orbit coupling", "program": "dft", "known_error": "We have no test on magnets, and in our tests on 54 other crystals with direct gaps over 1.2 eV, it missed the refractive index measured below the gap by 3% on average."}, "notes": ["In a magnet one shift for all transitions is crude, and those within an ion's own shell, which colour many such crystals, are missing. With uranium, spin–orbit coupling could lower the edge by anything from almost nothing to about 1.2 eV, and no value from this spectrum is corrected for that. If p, d or f levels of uranium form a band edge, spin–orbit coupling mixes them, which can brighten a weak or forbidden transition, though not one that parity forbids. r²SCAN+U misplaces the f levels of uranium, so the transitions from or to them are unreliable.", "Spin–orbit coupling, which is left out, splits a partly filled f shell, and may change the gap and this spectrum markedly.", "The onsets share the error of HSE06's gap. We have no test on such magnets, and in our tests on four magnetic dioxides of actinides HSE06 missed the measured gap by 0.3 eV on average.", "The remaining notes are on the crystal's structure and ground state.", "The ground state's moments on uranium are the spins alone, without the orbital moments that spin–orbit coupling brings. The real moments on uranium, and their order, may be quite different, or they may vanish.", "In our tests on UO₂, CeO₂ and CeF₃, the gap in r²SCAN+U was about 1 to 3 eV too narrow (against the measured gaps in Chen and Kaltsoyannis, J. Phys. Chem. C 126, 11426, 2022; Lukens et al., Chemical Science, 2023; and Itoh et al., Journal of Luminescence, 2009).", "With spin–orbit coupling a gap in r²SCAN+U is usually too narrow, so it needn't be nearer the real one than the gap without.", "r²SCAN+U can choose the wrong magnetic order, or give one to a crystal that really has none."], "caution": "Some of these results are doubtful; see the notes after them.", "values": {"refractive_index_at_long_wavelengths": 1.42, "electronic_permittivity": 2.03, "refractive_index_at_589_nm": 1.45, "abbe_number": null, "onset_of_direct_absorption_at_1_per_μm_eV": 3.52, "onset_above_band_gap_eV": 1.32, "onset_of_direct_absorption_at_10_per_μm_eV": 3.56, "direct_absorption_at_589_nm_per_μm": 0, "efficiency_of_an_ideal_solar_cell_0.5_μm_thick_by_direct_absorption_percent": 0.7}, "structure": {"cell": {"a": 9.022}, "sites": [["Y", "4a", 0, 0, 0], ["U", "4b", 0.5, 0.5, 0.5], ["F", "24e", 0.2413, 0, 0]], "relaxed_in": "r²SCAN+U (U = 1 eV on uranium)", "starting_structure": "a calculated one from the Alexandria database"}, "ground_state": {"method": "r²SCAN+U", "program": "dft", "energy_above_hull_meV_per_atom": 154, "magnetic_order": "ferromagnetic", "kind_of_order_is_decided_in_this_method": false}, "notes_on_the_results": {"notes": ["Every transition is moved up by 0.62 eV, which makes the least direct gap 2.21 eV, as in HSE06. That is also its band gap, to within 0.02 eV.", "The transition across r²SCAN+U's least direct gap, at Γ, is forbidden or nearly so: its Kane energy 2|p|²/m is under 0.01 eV. No transition at that point up to 3.0 eV higher has a mean Kane energy of 1 eV.", "Direct absorption that is under 1 per μm, but can still matter in a thick piece, begins at the least direct gap of 2.21 eV.", "Up to 9 eV, the mean ε₂, smoothed by 0.1 eV, has a peak of 0.64 at 4.2 eV.", "The index rises by 0.0206 from 656 to 486 nm, for an Abbe number of 21.7, which doesn't count, since the crystal absorbs at or near those wavelengths.", "Sunlight (AM1.5G) offers 10.7 mA/cm² above the band gap of 2.19 eV, of which a film 500 nm thick on a mirror, with no reflection at its front, absorbs 0.4. With only the radiative loss of a perfect absorber with that gap, a film's efficiency would be 0.7%.", "The remaining notes are on the crystal's structure and ground state.", "The magnetic order is undecided, since the lowest states are too close to rank with confidence.", "The gap depends on the order: in r²SCAN+U and on the same k-points, another state, with opposed spins and no net moment, has a gap that is 0.06 eV wider."]}, "run_times": {"this_property": ["HSE06 single point, 2 runs (8 atoms, 4×4×4 k-mesh, spin-polarised): 24 to 31 s each on 16 vCPUs (Intel Xeon).", "PBEsol+U single point, 3 runs (8 atoms, 16 k-points, spin-polarised): 6 to 10 s each on 4 vCPUs (Intel Xeon), summing to 22 s.", "PBEsol+U search for the lowest filling of the orbitals (8 atoms, 16 k-points, spin-polarised, light settings): 10 s on 4 vCPUs (Intel Xeon).", "r²SCAN+U single point with independent-particle optics, 2 runs (8 atoms, 6×6×6 k-mesh, spin-polarised): 33 s (1 k-point for the optics, 32 empty bands) and 3.2 min (52 empty bands, k·p interpolation between the k-points) on 4 vCPUs (Intel Xeon).", "Together these used 32 vCPU-minutes."]}}